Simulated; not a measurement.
{"formula": "YbIn2Se4", "space_group": "Cccm", "property": "refractive index and optical absorption", "method": {"name": "r²SCAN+rVV10 by independent particles, moved to HSE06's gap, without excitons, local fields, phonons or spin–orbit coupling", "program": "dft"}, "notes": ["Coordinates of k are in the reciprocal axes of the conventional cell.", "The remaining notes are on the crystal's structure and ground state.", "r²SCAN binds trivalent Yb too weakly, by about 0.6 eV for each Yb atom beyond its usual error, and divalent YbCl₂ by 0.4, in our tests against measurement.", "r²SCAN puts ytterbium's filled 4f states too high, so the real gap may be much wider than r²SCAN's."], "caution": "Some of these results are doubtful; see the notes after them.", "structure": {"cell": {"a": 6.792, "b": 10.431, "c": 10.553}, "sites": [["Yb", "4a", 0, 0, 0.25], ["In", "8l", 0.0049, 0.2808, 0], ["Se", "8k", 0.25, 0.25, 0.1889], ["Se", "8l", 0.2114, 0.936, 0]], "relaxed_in": "r²SCAN+rVV10", "starting_structure": "a calculated one from the Materials Project"}, "values": {"refractive_index_at_589_nm": null, "onset_of_direct_absorption_at_1_per_μm_eV": null}, "ground_state": {"method": "r²SCAN+rVV10", "program": "dft", "energy_above_hull_meV_per_atom": 40, "magnetic_order": "none"}, "notes_on_the_results": {"notes": ["The unshifted direct gap is under 0.15 eV. The dipoles grow as one over that gap, and a shift doesn't shrink them, so the absorption near the edge can be far too high. So none of the figures in these notes is given as a value.", "Optical spectrum by independent particles, in the DFT code with r²SCAN+rVV10, without excitons, local fields, phonons or spin–orbit coupling. Every transition is moved up by 1.38 eV, which makes the least direct gap 1.44 eV, as in HSE06. The band gap in HSE06 is 1.41 eV, and without phonons nothing is absorbed between the two.", "The transition across r²SCAN+rVV10's least direct gap, at a point near k = (0.5, 0, 0), is weak: its Kane energy 2|p|²/m is 0.04 eV, as a mean over polarisations (0.05 along a, 0.03 along b and 0.02 along c). That is summed over the 13 transitions within about 0.03 eV of the lowest. No transition at that point up to 3.0 eV higher has a mean Kane energy of 1 eV. But absorption is strong just above that gap, from transitions at other k-points, so this one doesn't describe the edge, which is given no Kane energy.", "Averaged over polarisations, absorption reaches 1 per μm (10⁴ cm⁻¹) at 1.44 eV, which is 0.03 eV above the band gap of 1.41 eV, and 10 per μm at 1.49 eV. At 589 nm (2.10 eV) it is 20 per μm.", "The polarisations' onsets lie close together: their spread, from where one reaches 1 per μm to where all do, is 0.02 eV.", "Up to 8 eV, the mean ε₂ has peaks of 14 at 1.6 eV, 11 at 5.0 eV and 10 at 7.1 eV.", "With the ions held, the mean permittivity is 9.29 in the static limit, for a long-wave index of 3.05 and a birefringence of 0.691. At 589 nm the mean refractive index is 2.42 (2.48 along a, 2.60 along b and 2.28 along c), with a birefringence of 0.314. That photon's energy lies above the direct gap, so the index there is the real part of a complex one, and can change fast with the wavelength. The mean index doesn't rise from 656 nm to 486, where it is 2.27 and 2.19, so it has no Abbe number.", "Sunlight (AM1.5G) offers 32.4 mA/cm² above the band gap of 1.41 eV, of which a film 500 nm thick on a mirror, with no reflection at its front, absorbs 31.1. With only the radiative loss of a perfect absorber with that gap, the film's efficiency would be 31.9%.", "The shift exceeds the gap that it corrects, so the strength of the absorption near the edge is uncertain. r²SCAN+rVV10 misplaces the f levels of Yb, so the transitions from or to them are unreliable."], "on_the_method": {"known_error": "Our tests don't cover a spectrum that fails its checks."}}, "run_times": {"this_property": ["HSE06 single point with band energies (14 atoms, 63 k-points, bands at 9 k-points): 10 min on 16 vCPUs (AMD EPYC).", "r²SCAN+rVV10 single point with independent-particle optics, 2 runs (14 atoms, 180 k-points): 43 s (1 k-point for the optics, 29 empty bands) and 8.6 min (78 empty bands) on 16 vCPUs (AMD EPYC).", "Together these used 5.2 vCPU-hours."]}}